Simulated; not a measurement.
{"formula": "WPd12In3", "space_group": "P4/mmm", "property": "orbital make-up of the electronic states", "method": {"name": "r²SCAN, with Löwdin's projections of the states", "program": "our DFT code", "known_error": "In our tests on 61 crystals, our DFT code and VASP agreed within 0.05 eV on a centre and 1 point on a share nine times in ten, but another choice of orbitals often changes a share by 10 to 60% of itself, and typically moves a centre by 0.1 eV, or by 0.3 for an early metal's d and 0.7 for a metal's p."}, "notes": ["Our DFT code projects the states on free atoms' orbitals, made orthogonal by Löwdin's method, and our own script averages over energy, so counts and shares are approximate.", "A shell's centre is the mean energy of the middle 80% of its filled states, over all its element's atoms, and its marks are the means around their 10% and 90% points. Its count includes its share of the bonds, so a formally empty shell has one too.", "Energies are from the Fermi level, and states are counted down to −12 eV, or −17 for W 5d, In 5s and In 5p. A shell may have gaps between its marks, so its centre is a mean and needn't be a level. Weight in a distant band can pull a mark far out, and the centre too.", "Densities of states are of both spins, and are converged to about 5%, except beside narrow peaks and in dips. Those at the Fermi level are averaged over about 0.1 eV, so beside a steep edge they take in its tail.", "The rest of the states lies in shells that aren't named, such as most elements' outer s, or in no orbital, as between the atoms. Most metals' empty p shells aren't projected on, so their neighbours' counts and shares take in part of that weight.", "These states are calculated without spin–orbit coupling, which would split In 5p and W 5d."], "values": {"filled_shells": {"W 5d": {"electrons_per_atom": 4.6, "centre_eV": -3.63, "lower_mark_eV": -5.7, "upper_mark_eV": -0.7}, "Pd 4d": {"electrons_per_atom": 9.3, "centre_eV": -2.87, "lower_mark_eV": -5.0, "upper_mark_eV": -1.0}, "In 5s": {"electrons_per_atom": 1.1, "centre_eV": -5.92, "lower_mark_eV": -7.9, "upper_mark_eV": -0.8}, "In 5p": {"electrons_per_atom": 1.9, "centre_eV": -3.65, "lower_mark_eV": -5.9, "upper_mark_eV": -1.1}}, "states_at_the_fermi_level_per_eV_per_atom": 0.39, "mean_states_per_eV_per_atom_in_ranges_from_the_fermi_level": {"−1.5 to 0 eV": 1.04, "−0.3 to 0 eV": 0.53, "0 to 0.3 eV": 0.34, "0 to 1.5 eV": 0.48}, "shares_at_the_fermi_level_percent": {"Pd 4d": 54, "W 5d": 19, "In 5p": 9, "In 5s": 5, "the rest": 13}, "states_at_the_fermi_level_per_eV_per_atom_of_its_element": {"W 5d": 1.15, "Pd 4d": 0.28, "In 5s": 0.11, "In 5p": 0.18}}, "structure": {"cell": {"a": 3.954, "c": 16.061}, "sites": [["W", "1a", 0, 0, 0], ["Pd", "1c", 0.5, 0.5, 0], ["Pd", "1d", 0.5, 0.5, 0.5], ["Pd", "2h", 0.5, 0.5, 0.2431], ["Pd", "4i", 0, 0.5, 0.1153], ["Pd", "4i", 0, 0.5, 0.3732], ["In", "1b", 0, 0, 0.5], ["In", "2g", 0, 0, 0.2516]], "relaxed_in": "r²SCAN", "starting_structure": "a calculated one from the Alexandria database"}, "ground_state": {"method": "r²SCAN", "program": "our DFT code", "energy_above_hull_meV_per_atom": 16, "magnetic_order": "none"}, "notes_on_the_results": {"notes": ["Within 1.5 eV of the Fermi level the density of states, per eV and atom and averaged over about 0.1 eV, is highest (1.60) at the lower end of that range. Within 1.5 eV of the Fermi level it is lowest (0.33) at +1.35 eV."]}, "run_times": {"this_property": ["Our DFT code, r²SCAN single point with density of states (16 atoms, 243 k-points, 1,156-point k-mesh for the density of states): 56 s on 16 vCPUs (Intel Xeon)."]}}